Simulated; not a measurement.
{"material": "amorphous In₄₈Hf₂₄Sn₁₆W₁₂ oxide", "family": "amorphous oxide semiconductors", "design": {"base": "In", "second": "Sn", "second_percent": 16, "third": "W", "third_percent": 12, "fourth": "Hf", "fourth_percent": 24}, "nominal_atomic_percent": {"Hf": 8.33, "In": 16.67, "O": 65.28, "Sn": 5.56, "W": 4.17}, "method": "One cell of this glass, which learned potentials quenched from the melt and DFT then relaxed. One cell's values scatter about the glass's. Springs kept the hot anions from pairing. So fast a quench leaves more disorder than a real glass has, and the composition may really crystallise or unmix. VASP then calculated the cells in r²SCAN+rVV10 at one k-point, without spin. A cell counts as relaxed if no force is over 0.15 eV/Å. A learned potential proposes how the ions follow a strain or a field, and directions in which it slides are pinned. That can leave one cell's modulus a fifth too high. The moduli are Voigt's averages, an upper bound. Neighbours are counted within 1.32 times the cation's usual distance to its three nearest anions, and their means are over the cations. The mean bond length averages each kind of bond's median. The formation energy is from the elements' crystals and molecules, whose runs had their own cutoff and k-meshes, with no correction. The electrons' responses are plain r²SCAN's. The spectrum is of independent electrons on a finer mesh, with the empty bands raised by HSE06's shift. Tauc's line is fitted where α is 30,000 to 200,000 per cm, and no gap is given where it ends well below the cells' lowest transitions. The index is at 633 nm, from ε∞ in a finite field, with that spectrum's dispersion.", "check_against_measurements": {"summary": "Against measurements on dense films and bulk glasses of oxides and oxynitrides, this method's mean error, and its root-mean-square error in a change, were: density 1% low and 5% (45 cases); Young's modulus 18% low and 21% (29 cases); index 1% high and 3% (34 cases); dielectric constant κ 3% low and 37% (76 cases); Tauc gap 13% low and 23% (31 cases, and 1 with no value). Over amorphous materials of all sorts, they were 1% high and 2% for 50 bond lengths, and 1% high and 13% for 53 coordination numbers. No formation energy or thermal conductivity was compared.", "properties": {"density": {"bar": "met", "least_change_taken_as_resolved": "12%"}, "Young's modulus": {"bar": "missed, with an error in a change of 21% (23% among films), against a bar of 11% and 64% for predicting no change", "least_change_taken_as_resolved": "26%"}, "refractive index": {"bar": "missed, with an error in a change of 4.1% among films, against a bar of 3.5% and 19% for predicting no change", "least_change_taken_as_resolved": "7%"}, "dielectric constant κ": {"bar": "missed, with an error in a change of 37% (45% among films), against a bar of 15% and 90% for predicting no change", "least_change_taken_as_resolved": "57%"}, "mean bond length": {"bar": "missed, with an error in a change of 2.7% among films, against a bar of 2% and 22% for predicting no change", "least_change_taken_as_resolved": "4%"}, "mean coordination number": {"bar": "missed, with an error in a change of 13% (15% among films), against a bar of 10% and 69% for predicting no change", "least_change_taken_as_resolved": "17%"}}}, "atoms_in_the_cell": {"Hf": 8, "In": 16, "O": 64, "Sn": 6, "W": 4}, "density_g_per_cm3": 7.252, "youngs_modulus_gpa": 100.446, "mean_coordination": 5.765, "mean_bond_length_angstrom": 2.098, "formation_energy_ev_per_atom": -2.309, "static_dielectric_constant": 15.436, "refractive_index": 2.051, "tauc_gap_ev": 3.666, "bulk_modulus_gpa": 90.849, "shear_modulus_gpa": 38.171, "electronic_dielectric_constant": 4.034, "hse06_gap_between_levels_at_gamma_ev": 3.214, "failures": [], "structure_from_the_learned_potential": {"cubic_cell_side_angstrom": 10.984, "positions_angstrom": {"Hf": [[6.391, 10.291, 5.076], [1.298, 3.966, 0.645], [5.81, 1.417, 7.583], [8.561, 1.778, 4.451], [8.341, 3.943, 1.75], [6.513, 4.248, 5.064], [0.064, 2.414, 9.159], [10.088, 9.309, 4.835]], "In": [[8.448, 8.944, 10.669], [5.483, 8.433, 1.144], [5.582, 4.264, 10.057], [1.524, 5.139, 8.51], [7.557, 0.023, 1.893], [7.72, 7.376, 3.291], [1.39, 6.564, 5.565], [1.102, 1.337, 6.17], [7.988, 7.136, 6.597], [8.991, 10.791, 7.606], [10.726, 6.101, 2.917], [10.909, 1.236, 1.985], [3.846, 3.642, 6.364], [2.647, 3.688, 3.489], [0.268, 8.817, 8.128], [7.823, 1.533, 10.085]], "O": [[3.008, 0.581, 0.352], [7.47, 3.382, 3.525], [7.731, 8.904, 4.82], [1.997, 3.302, 9.73], [2.415, 2.69, 5.274], [5.649, 2.518, 5.876], [3.867, 8.139, 8.63], [10.431, 2.358, 5.173], [8.597, 5.759, 2.38], [4.382, 2.606, 10.76], [7.784, 0.585, 6.064], [6.509, 1.597, 0.802], [2.477, 10.829, 5.289], [7.438, 6.044, 4.987], [3.381, 8.445, 0.568], [9.635, 9.512, 9.121], [2.481, 9.294, 2.803], [7.098, 5.523, 9.3], [6.149, 7.886, 7.302], [1.249, 8.99, 10.147], [6.537, 2.704, 8.934], [10.91, 10.561, 6.615], [4.642, 0.228, 9.169], [6.928, 0.621, 3.697], [0.47, 10.338, 1.475], [0.508, 3.531, 7.356], [10.59, 4.548, 1.504], [9.336, 1.656, 8.58], [9.82, 7.9, 3.498], [4.109, 5.466, 8.932], [9.479, 8.528, 6.662], [1.011, 7.021, 7.637], [8.746, 0.022, 0.258], [10.41, 5.709, 5.174], [6.385, 8.703, 10.209], [9.775, 0.062, 3.89], [4.715, 4.479, 3.913], [1.045, 8.595, 4.935], [3.109, 4.591, 1.568], [5.255, 10.493, 1.544], [2.749, 5.39, 6.735], [8.491, 3.799, 10.655], [1.448, 2.609, 2.215], [7.597, 8.843, 1.672], [9.206, 6.855, 10.376], [1.673, 5.624, 3.72], [5.64, 7.097, 2.775], [5.32, 10.5, 6.767], [1.755, 5.887, 10.47], [4.988, 6.356, 0.308], [3.365, 7.805, 5.676], [0.723, 7.58, 1.459], [10.618, 4.479, 9.54], [6.362, 4.326, 1.142], [9.082, 2.052, 2.354], [1.414, 1.048, 8.393], [4.698, 9.581, 4.222], [7.12, 10.933, 8.632], [0.11, 2.195, 0.102], [3.982, 2.31, 7.889], [8.175, 3.351, 5.97], [9.112, 5.532, 7.679], [5.402, 5.134, 6.562], [4.211, 1.937, 2.602]], "Sn": [[5.537, 9.484, 8.58], [3.418, 6.9, 10.223], [9.974, 4.116, 6.2], [4.4, 6.717, 7.185], [3.087, 1.52, 9.481], [4.923, 5.336, 2.093]], "W": [[1.543, 9.014, 0.933], [8.861, 5.322, 9.563], [4.634, 1.2, 1.101], [2.917, 9.3, 4.542]]}}, "structure_relaxed_by_dft": {"cubic_cell_side_angstrom": 10.952, "positions_angstrom": {"Hf": [[6.347, 10.258, 5.054], [1.287, 3.969, 0.62], [5.809, 1.398, 7.546], [8.492, 1.781, 4.451], [8.297, 3.93, 1.739], [6.485, 4.252, 5.07], [0.061, 2.373, 9.123], [10.042, 9.289, 4.833]], "In": [[8.463, 8.925, 10.648], [5.5, 8.407, 1.139], [5.541, 4.246, 10.019], [1.516, 5.115, 8.476], [7.625, 0.052, 1.921], [7.7, 7.363, 3.293], [1.385, 6.538, 5.537], [1.104, 1.338, 6.147], [7.968, 7.106, 6.617], [8.959, 10.743, 7.576], [10.702, 6.095, 2.882], [10.877, 1.261, 1.989], [3.829, 3.61, 6.351], [2.643, 3.695, 3.469], [0.314, 8.816, 8.117], [7.801, 1.536, 10.053]], "O": [[2.979, 0.56, 0.374], [7.446, 3.391, 3.528], [7.722, 8.895, 4.818], [1.99, 3.274, 9.68], [2.396, 2.682, 5.237], [5.628, 2.501, 5.842], [3.843, 8.124, 8.614], [10.388, 2.339, 5.122], [8.55, 5.757, 2.349], [4.356, 2.584, 10.725], [7.714, 0.602, 6.069], [6.498, 1.583, 0.803], [2.512, 10.797, 5.319], [7.416, 6.04, 4.989], [3.396, 8.444, 0.595], [9.656, 9.515, 9.111], [2.441, 9.359, 2.793], [7.075, 5.518, 9.292], [6.121, 7.855, 7.292], [1.318, 8.981, 10.078], [6.506, 2.702, 8.894], [10.862, 10.55, 6.543], [4.652, 0.215, 9.186], [6.87, 0.633, 3.685], [0.424, 10.334, 1.411], [0.507, 3.483, 7.32], [10.541, 4.521, 1.504], [9.291, 1.664, 8.518], [9.804, 7.873, 3.498], [4.053, 5.459, 8.915], [9.458, 8.498, 6.663], [1.009, 7.002, 7.61], [8.744, 0.035, 0.24], [10.389, 5.667, 5.141], [6.403, 8.665, 10.176], [9.668, 0.049, 3.85], [4.698, 4.487, 3.917], [1.052, 8.576, 4.924], [3.102, 4.592, 1.543], [5.217, 10.444, 1.56], [2.735, 5.355, 6.7], [8.469, 3.764, 10.617], [1.459, 2.612, 2.198], [7.605, 8.836, 1.679], [9.216, 6.845, 10.318], [1.69, 5.636, 3.681], [5.622, 7.08, 2.777], [5.282, 10.457, 6.754], [1.726, 5.862, 10.45], [4.972, 6.351, 0.299], [3.361, 7.767, 5.661], [0.753, 7.593, 1.447], [10.605, 4.451, 9.521], [6.331, 4.303, 1.134], [9.021, 2.032, 2.335], [1.398, 0.986, 8.379], [4.694, 9.495, 4.193], [7.103, 10.886, 8.608], [0.096, 2.2, 0.102], [3.95, 2.236, 7.837], [8.137, 3.333, 5.977], [9.091, 5.483, 7.653], [5.397, 5.107, 6.594], [4.226, 1.941, 2.616]], "Sn": [[5.519, 9.444, 8.568], [3.378, 6.902, 10.216], [9.944, 4.083, 6.168], [4.372, 6.693, 7.175], [3.075, 1.478, 9.463], [4.906, 5.33, 2.083]], "W": [[1.562, 9.042, 0.919], [8.846, 5.295, 9.533], [4.632, 1.181, 1.114], [2.903, 9.272, 4.532]]}}, "run_times": ["melt and quench on the learned potential PET-MAD-S 1.6 (with VASP's single points, to correct its pressure), 6 runs (98 to 103 atoms): 2,753 to 8,317 s each on 16 vCPUs (AMD EPYC).", "r²SCAN+rVV10 relaxation in VASP, 6 runs (98 to 103 atoms): 723 to 5,369 s each on 16 vCPUs (AMD EPYC, Intel Xeon).", "r²SCAN response to a field in VASP, 4 runs (98 to 103 atoms): 1,080 to 2,722 s each on 16 vCPUs (AMD EPYC, Intel Xeon).", "r²SCAN+rVV10 force constants in VASP, 4 runs (98 to 103 atoms): 865 to 1,079 s each on 16 vCPUs (AMD EPYC).", "r²SCAN+rVV10 elastic constants in VASP, 6 runs (98 to 103 atoms): 1,151 to 2,389 s each on 16 vCPUs (AMD EPYC, Intel Xeon).", "HSE06 levels in VASP, 4 runs (98 to 103 atoms): 258 to 331 s each on 16 vCPUs (AMD EPYC, Intel Xeon).", "r²SCAN optical spectrum in VASP, 4 runs (98 to 103 atoms): 1,848 to 3,591 s each on 16 vCPUs (AMD EPYC, Intel Xeon)."]}